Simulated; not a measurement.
{"series": "CH2CHCCH2* → CH2CCHCH* + H*, on the clean faces of conductors", "what_changes": "the face", "about": "These values are gathered from the members' own records, and the series may have further members that aren't given here. A pair of members is compared in the methods that have both. The methods disagree on it if two put it in opposite orders, each by more than any stated margin, and it's otherwise too close to tell if one is within that margin. Signs are counted likewise. A percentage is null where the mean size is within the margin. Agreement between methods doesn't show that they're right.", "quantities": [{"quantity": "the reaction's energy, in eV", "methods_and_checks": ["Plane-wave PAW DFT. rev-vdW-DF2 made the structures and vibrations, from starts that learned potentials proposed, and r²SCAN+rVV10, optB88-vdW and RPBE are single points on those structures. optB88-vdW is close kin to rev-vdW-DF2, so their agreement shows little, and RPBE has no dispersion, so it binds large fragments too weakly. A star marks what is adsorbed. Each fragment is alone in its cell on a clean face, where a film that grows is crowded and rough. Energies are electronic, with no zero-point energy unless they say so. Against 9 binding energies of H, O and small molecules on Ru, Rh and Ir, derived from measurements, the mean absolute error was 0.33 eV (29% of the mean size) in rev-vdW-DF2, 0.49 (43%) in r²SCAN+rVV10, 0.33 (29%) in optB88-vdW and 0.29 (25%) in RPBE. In rev-vdW-DF2, all of them were too strong. RPBE's error is mostly that of NH₃ and two alkanes, which it binds too weakly or not at all. In rev-vdW-DF2, 7 differences between them of over 0.2 eV (0.61 on average) were 25% off, and 100% had the right sign. So rev-vdW-DF2 missed our pass mark (0.2 eV and 25%, with differences under 50% off and 85% right in sign). Trends between faces are barely tested. No measured case had a halogen, a precursor or a large ligand, or was on Mo or a compound."], "members": [{"member": "Ir(111)", "rev-vdW-DF2": 0.05, "r²SCAN+rVV10": -0.08, "optB88-vdW": 0.13, "RPBE": 0.13}, {"member": "Rh(111)", "rev-vdW-DF2": -0.09, "r²SCAN+rVV10": -0.22, "optB88-vdW": 0.02, "RPBE": 0.04}, {"member": "Ru(10-15)", "rev-vdW-DF2": -0.35, "r²SCAN+rVV10": -0.41, "optB88-vdW": -0.35, "RPBE": -0.17}], "agreement": {"margin": 0.05, "all methods but RPBE": {"on_each_member's_sign": {"agree": 1, "disagree": 1, "too_close_to_tell": 1}, "on_each_pair's_order": {"agree": 3, "disagree": 0}}, "all methods": {"on_each_member's_sign": {"agree": 1, "disagree": 1, "too_close_to_tell": 1}, "on_each_pair's_order": {"agree": 3, "disagree": 0}}, "r²SCAN+rVV10 against rev-vdW-DF2": {"on_each_member's_sign": {"agree": 2, "disagree": 0, "too_close_to_tell": 1}, "on_each_pair's_order": {"agree": 3, "disagree": 0}, "mean_difference": -0.107, "mean_absolute_difference_as_percent_of_the_mean_size": 65.3, "mean_absolute_difference_in_changes_between_members_as_percent_of_their_mean_size": 17.5}, "optB88-vdW against rev-vdW-DF2": {"on_each_member's_sign": {"agree": 1, "disagree": 0, "too_close_to_tell": 2}, "on_each_pair's_order": {"agree": 3, "disagree": 0}, "mean_difference": 0.0633, "mean_absolute_difference_as_percent_of_the_mean_size": 38.8, "mean_absolute_difference_in_changes_between_members_as_percent_of_their_mean_size": 27.5}, "RPBE against rev-vdW-DF2": {"on_each_member's_sign": {"agree": 1, "disagree": 0, "too_close_to_tell": 2}, "on_each_pair's_order": {"agree": 3, "disagree": 0}, "mean_difference": 0.13, "mean_absolute_difference_as_percent_of_the_mean_size": 79.6, "mean_absolute_difference_in_changes_between_members_as_percent_of_their_mean_size": 25.0}}}, {"quantity": "the barrier, as the rise from the reactants to the highest of them, the top and the products, in eV", "methods_and_checks": ["Plane-wave PAW DFT. rev-vdW-DF2 made the structures and vibrations, from starts that learned potentials proposed, and r²SCAN+rVV10, optB88-vdW and RPBE are single points on those structures. optB88-vdW is close kin to rev-vdW-DF2, so their agreement shows little, and RPBE has no dispersion, so it binds large fragments too weakly. A star marks what is adsorbed. Each fragment is alone in its cell on a clean face, where a film that grows is crowded and rough. Energies are electronic, with no zero-point energy unless they say so. Against 15 barriers of small molecules on Ru, Rh, Ir and NiAl, derived from measurements (three are those of functionals that match molecular beams, one of them RPBE), the mean absolute error was 0.41 eV (46% of the mean size) in rev-vdW-DF2, 0.50 (55%) in r²SCAN+rVV10, 0.35 (39%) in optB88-vdW and 0.16 (18%) in RPBE. On average rev-vdW-DF2 put the 7 from the gas 0.56 eV (77%) too low, the 5 splittings on the surface 0.29 eV (31%) too low and the 3 recombinations 0.28 eV (22%) too high. In rev-vdW-DF2, 29 differences between them of over 0.2 eV (0.87 on average) were 58% off, and 86% had the right sign. So rev-vdW-DF2 missed our pass mark (0.2 eV and 25%, with differences under 50% off and 85% right in sign). RPBE met it. Trends between faces are barely tested. No measured case had a halogen, a precursor or a large ligand, or was on Mo or a silicide."], "members": [{"member": "Ir(111)", "rev-vdW-DF2": 0.64, "r²SCAN+rVV10": 0.6, "optB88-vdW": 0.74, "RPBE": 0.72}, {"member": "Rh(111)", "rev-vdW-DF2": 0.46, "r²SCAN+rVV10": 0.38, "optB88-vdW": 0.58, "RPBE": 0.59}, {"member": "Ru(10-15)", "rev-vdW-DF2": 0.31, "r²SCAN+rVV10": 0.28, "optB88-vdW": 0.39, "RPBE": 0.55}], "agreement": {"margin": 0.05, "all methods but RPBE": {"on_each_member's_sign": {"agree": 3, "disagree": 0}, "on_each_pair's_order": {"agree": 3, "disagree": 0}}, "all methods": {"on_each_member's_sign": {"agree": 3, "disagree": 0}, "on_each_pair's_order": {"agree": 2, "disagree": 0, "too_close_to_tell": 1}}, "r²SCAN+rVV10 against rev-vdW-DF2": {"on_each_member's_sign": {"agree": 3, "disagree": 0}, "on_each_pair's_order": {"agree": 3, "disagree": 0}, "mean_difference": -0.05, "mean_absolute_difference_as_percent_of_the_mean_size": 10.6, "mean_absolute_difference_in_changes_between_members_as_percent_of_their_mean_size": 15.2}, "optB88-vdW against rev-vdW-DF2": {"on_each_member's_sign": {"agree": 3, "disagree": 0}, "on_each_pair's_order": {"agree": 3, "disagree": 0}, "mean_difference": 0.1, "mean_absolute_difference_as_percent_of_the_mean_size": 21.3, "mean_absolute_difference_in_changes_between_members_as_percent_of_their_mean_size": 12.1}, "RPBE against rev-vdW-DF2": {"on_each_member's_sign": {"agree": 3, "disagree": 0}, "on_each_pair's_order": {"agree": 2, "disagree": 0, "too_close_to_tell": 1}, "mean_difference": 0.15, "mean_absolute_difference_as_percent_of_the_mean_size": 31.9, "mean_absolute_difference_in_changes_between_members_as_percent_of_their_mean_size": 48.5}}}]}